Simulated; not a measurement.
{"formula": "ZrCu4Ag", "space_group": "F-43m", "property": "dilute substitutional solute", "of": {"solute": "Mn"}, "method": {"name": "r²SCAN supercell, relaxed in a fixed cell and corrected for its strain", "program": "dft", "known_error": "In pure non-magnetic metals, plain r²SCAN missed 22 measured heats of solution by 0.13 eV on average and up to 0.5, 32 changes of volume by 0.6 Å³ and up to 3.8, with transition metals' the worst, and 18 bindings with a vacancy by 0.07 eV and up to 0.2, and all three heats at saturation were 0.3 to 0.7 eV too high; no compound was checked."}, "notes": ["One atom of Mn took the place of one of Ag or Cu or Zr in a supercell of 48 atoms that repeats every 9.8 Å, and the atoms were relaxed in the fixed cell. Each of three unlike sites was calculated."], "structure": {"cell": {"a": 6.935}, "sites": [["Zr", "4a", 0, 0, 0], ["Cu", "16e", 0.6244, 0.6244, 0.6244], ["Ag", "4c", 0.25, 0.25, 0.25]], "relaxed_in": "r²SCAN", "starting_structure": "a calculated one from the Materials Project"}, "values": {"replaces": "Ag", "heat_of_solution_from_its_element_eV": 0.04, "chemical_potential_of_the_replaced_atom_for_that_heat_from_its_element_eV": -0.14, "heat_of_solution_at_saturation_eV": 0.19, "change_of_volume_Å3_per_solute_atom": -0.4, "solute_moment_μB": 4.1}, "ground_state": {"method": "r²SCAN", "program": "dft", "energy_above_hull_meV_per_atom": 0, "magnetic_order": "none"}, "notes_on_the_results": {"notes": ["Its heat of solution on Ag is 0.04 eV, counted from antiferromagnetic δ-Mn (space group Im-3m, lower in r²SCAN than its usual form). That is for the growth of the host that favours the solute most, with a chemical potential, counted from the element at 0 K, of −0.14 eV for Ag, in equilibrium with elemental Cu and solid Zr₁₄Cu₅₁ from the Materials Project. The heat would be 0.20 eV on Cu and 0.25 eV on Zr, in the growth that favours each. So those differences needn't be site preferences. The Mn prefers the site of Ag to that of Cu by 0.34 eV where the host is grown poorest in Ag, the site of Ag to that of Cu by 0.02 eV where it is poorest in Cu, and the site of Ag to that of Zr by 0.08 eV where it is poorest in Zr. At saturation the heat on Ag is 0.19 eV, with chemical potentials, counted from the elements at 0 K, of −0.11 eV for Mn and −0.09 eV for Ag, in equilibrium with solid Zr₁₄Cu₅₁ from the Materials Project, solid Mn₂Cu from our own calculations and solid ZrMn₂ from the Materials Project. That heat depends on how stable solid Mn₂Cu really is, for which only a predicted structure was used. The higher the heat at saturation, the less dissolves.", "With the Mn on Ag, relaxing moves the nearest atoms: 12 Cu by 0.02 Å inwards; 4 Zr by 0.01 Å outwards. The Mn stays on the site, and as nearest neighbours has 12 Cu at 2.85 Å and 4 Zr at 3.02 Å. By the cell's stress and the host's bulk modulus, each atom of Mn would shrink the crystal by 0.4 Å³, or 3% of a mean atom's volume. The Mn has a moment of 4.08 μB. A real solute's may fluctuate or be screened, which this calculation can't show, and its size and heat depend on it. The cell has a net moment of 3.83 μB, along the solute's.", "On Cu the Mn would change the volume by +3.9 Å³, has a moment of 3.65 μB, and has 6 Cu at 2.47 Å, 3 Ag at 2.87 Å and 3 Zr at 2.94 Å. On Zr it would change the volume by −3.1 Å³, has a moment of 4.32 μB, and has 12 Cu at 2.85 Å and 4 Ag at 2.99 Å.", "No site between the atoms was calculated. Each cell was relaxed again after the Mn had been pushed 0.3 Å off its place, so that no symmetry could hold it. That gained no more than 0.02 eV. A lower form may still have been missed. Zero-point motion and the entropy of vibrations are left out."]}, "run_times": {"this_property": ["Choice of a supercell: 3 s on 16 vCPUs (AMD EPYC).", "r²SCAN single point (6 atoms, 12×12×12 k-mesh): 15 s on 4 vCPUs (Intel Xeon 6975P-C).", "r²SCAN single point, 2 runs (6 atoms, 12×12×12 k-mesh): 16 s each on 4 vCPUs (AMD EPYC).", "r²SCAN single point, 6 runs (48 atoms, spin-polarised): from 30 s (3×3×3 k-mesh) to 2.9 min (6×6×6 k-mesh) on 16 vCPUs (AMD EPYC), summing to 8.0 min.", "r²SCAN relaxation in a fixed cell, 12 runs (48 atoms, 3×3×3 k-mesh): from 17 s (3 steps) to 3.4 min (spin-polarised, 5 steps) on 16 vCPUs (AMD EPYC), summing to 13 min.", "Together these used 5.8 vCPU-hours.", "Its runs, timed or not, include those on the perfect crystal, but not any shared ones behind its elements' energies and its competing phases."]}}